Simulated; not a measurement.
{"material": "amorphous Ti₅₉Si₃₀Nb₁₁ oxide", "family": "optical oxide films and glasses", "design": {"base": "Ti", "second": "Si", "second_percent": 30, "third": "Nb", "third_percent": 11, "fourth": null, "fourth_percent": 0}, "nominal_atomic_percent": {"Nb": 3.6, "O": 67.27, "Si": 9.82, "Ti": 19.31}, "method": "One cell of this glass, which learned potentials quenched from the melt and DFT then relaxed. One cell's values scatter about the glass's. Springs kept the hot anions from pairing. So fast a quench leaves more disorder than a real glass has, and the composition may really crystallise or unmix. VASP then calculated the cells in r²SCAN+rVV10 at one k-point, without spin. A cell counts as relaxed if no force is over 0.15 eV/Å. A learned potential proposes how the ions follow a strain or a field, and directions in which it slides are pinned. That can leave one cell's modulus a fifth too high. The moduli are Voigt's averages, an upper bound. Neighbours are counted within 1.32 times the cation's usual distance to its three nearest anions, and their means are over the cations. The mean bond length averages each kind of bond's median. The formation energy is from the elements' crystals and molecules, whose runs had their own cutoff and k-meshes, with no correction. The electrons' responses are plain r²SCAN's. The spectrum is of independent electrons on a finer mesh, with the empty bands raised by HSE06's shift. Tauc's line is fitted where α is 30,000 to 200,000 per cm, and no gap is given where it ends well below the cells' lowest transitions. The index is at 633 nm, from ε∞ in a finite field, with that spectrum's dispersion.", "check_against_measurements": {"summary": "Against measurements on dense films and bulk glasses of oxides and oxynitrides, this method's mean error, and its root-mean-square error in a change, were: density 1% low and 5% (45 cases); Young's modulus 18% low and 21% (29 cases); index 1% high and 3% (34 cases); dielectric constant κ 3% low and 37% (76 cases); Tauc gap 13% low and 23% (31 cases, and 1 with no value). Over amorphous materials of all sorts, they were 1% high and 2% for 50 bond lengths, and 1% high and 13% for 53 coordination numbers. No formation energy or thermal conductivity was compared.", "properties": {"density": {"bar": "met", "least_change_taken_as_resolved": "12%"}, "Young's modulus": {"bar": "missed, with an error in a change of 21% (23% among films), against a bar of 11% and 64% for predicting no change", "least_change_taken_as_resolved": "26%"}, "refractive index": {"bar": "missed, with an error in a change of 4.1% among films, against a bar of 3.5% and 19% for predicting no change", "least_change_taken_as_resolved": "7%"}, "dielectric constant κ": {"bar": "missed, with an error in a change of 37% (45% among films), against a bar of 15% and 90% for predicting no change", "least_change_taken_as_resolved": "57%"}, "Tauc gap": {"bar": "missed, with an error in a change of 23%, against a bar of 9% and 39% for predicting no change", "least_change_taken_as_resolved": "26%"}, "mean bond length": {"bar": "missed, with an error in a change of 2.7% among films, against a bar of 2% and 22% for predicting no change", "least_change_taken_as_resolved": "4%"}, "mean coordination number": {"bar": "missed, with an error in a change of 13% (15% among films), against a bar of 10% and 69% for predicting no change", "least_change_taken_as_resolved": "17%"}}}, "atoms_in_the_cell": {"Nb": 4, "O": 68, "Si": 10, "Ti": 19}, "density_g_per_cm3": 3.322, "youngs_modulus_gpa": 65.213, "mean_coordination": 4.697, "mean_bond_length_angstrom": 1.81, "formation_energy_ev_per_atom": -3.093, "bulk_modulus_gpa": 41.5, "shear_modulus_gpa": 26.336, "failures": [], "structure_from_the_learned_potential": {"cubic_cell_side_angstrom": 10.975, "positions_angstrom": {"Nb": [[3.422, 7.86, 1.651], [0.2, 4.711, 3.43], [8.682, 9.046, 1.069], [1.808, 6.674, 9.781]], "O": [[8.774, 8.943, 3.112], [6.527, 3.842, 1.399], [4.833, 0.621, 1.697], [10.53, 3.107, 2.594], [9.281, 2.082, 8.471], [8.487, 6.846, 5.196], [3.9, 3.444, 1.03], [2.843, 7.27, 3.372], [7.998, 10.904, 5.481], [9.617, 10.4, 0.652], [8.431, 4.414, 9.236], [0.316, 6.779, 3.985], [2.329, 1.329, 2.563], [8.1, 6.62, 7.856], [1.87, 4.477, 2.683], [5.619, 10.492, 4.428], [1.816, 2.239, 8.749], [5.376, 5.37, 5.739], [0.12, 0.478, 9.627], [6.384, 2.442, 5.323], [1.711, 8.523, 6.827], [3.471, 8.96, 5.13], [10.585, 6.456, 6.676], [7.511, 0.63, 2.783], [10.434, 0.161, 7.052], [3.232, 5.408, 10.183], [4.28, 0.902, 6.301], [6.071, 7.665, 9.48], [0.719, 2.454, 0.25], [10.836, 4.819, 0.797], [2.183, 9.768, 2.331], [4.594, 6.441, 1.219], [9.022, 2.843, 0.461], [6.87, 9.592, 1.058], [6.72, 0.829, 7.574], [6.124, 4.976, 10.04], [8.559, 7.66, 10.496], [4.259, 8.868, 7.94], [4.919, 8.884, 2.815], [8.179, 5.489, 0.544], [5.898, 7.918, 5.078], [0.794, 9.301, 4.655], [8.926, 2.297, 4.582], [2.291, 10.728, 7.715], [10.707, 4.089, 7.825], [0.367, 4.179, 5.131], [2.392, 5.914, 5.572], [4.526, 1.716, 8.802], [6.757, 1.978, 10.037], [10.921, 6.588, 9.814], [1.964, 7.154, 0.721], [1.599, 0.632, 5.238], [5.733, 10.418, 9.51], [2.163, 8.468, 9.343], [3.947, 3.574, 4.014], [2.485, 0.632, 10.72], [9.401, 8.712, 6.739], [9.353, 5.571, 2.937], [1.897, 5.826, 8.1], [3.176, 3.43, 6.752], [3.841, 9.295, 0.485], [10.525, 0.299, 3.284], [10.131, 7.598, 1.588], [6.644, 6.428, 2.961], [6.739, 9.129, 7.424], [7.454, 4.46, 4.23], [8.739, 10.545, 8.828], [8.304, 3.8, 6.662]], "Si": [[10.495, 3.23, 0.964], [1.297, 1.486, 10.067], [2.688, 9.158, 7.975], [9.122, 7.134, 6.711], [5.695, 9.022, 8.666], [9.179, 3.622, 8.026], [5.969, 0.987, 9.028], [4.906, 9.012, 4.441], [9.932, 0.621, 8.558], [7.792, 3.231, 5.236]], "Ti": [[1.272, 10.939, 3.525], [6.064, 10.531, 2.378], [6.642, 6.307, 4.81], [9.886, 6.317, 0.324], [5.956, 0.792, 5.85], [2.026, 7.746, 4.895], [4.617, 4.935, 0.195], [8.236, 10.063, 7.134], [3.753, 4.596, 5.506], [7.408, 6.426, 9.575], [9.641, 7.355, 3.498], [3.199, 10.874, 1.198], [3.053, 3.058, 2.533], [3.2, 1.77, 7.603], [8.842, 0.593, 3.955], [7.464, 3.512, 10.726], [7.533, 5.008, 2.355], [0.946, 10.315, 6.285], [0.804, 5.149, 6.834]]}}, "structure_relaxed_by_dft": {"cubic_cell_side_angstrom": 10.982, "positions_angstrom": {"Nb": [[3.424, 7.854, 1.658], [0.216, 4.716, 3.459], [8.688, 9.058, 1.065], [1.8, 6.682, 9.793]], "O": [[8.753, 8.927, 3.109], [6.519, 3.858, 1.387], [4.831, 0.62, 1.715], [10.543, 3.124, 2.597], [9.285, 2.075, 8.446], [8.486, 6.828, 5.209], [3.906, 3.436, 1.04], [2.85, 7.285, 3.382], [8.004, 10.918, 5.486], [9.623, 10.42, 0.664], [8.427, 4.404, 9.245], [0.315, 6.782, 3.995], [2.323, 1.338, 2.572], [8.12, 6.625, 7.881], [1.871, 4.489, 2.676], [5.631, 10.496, 4.436], [1.813, 2.238, 8.749], [5.382, 5.366, 5.732], [0.117, 0.469, 9.627], [6.395, 2.453, 5.339], [1.72, 8.524, 6.831], [3.471, 8.98, 5.131], [10.594, 6.454, 6.68], [7.52, 0.645, 2.81], [10.464, 0.16, 7.044], [3.219, 5.401, 10.2], [4.275, 0.916, 6.297], [6.077, 7.666, 9.504], [0.709, 2.448, 0.243], [10.835, 4.817, 0.763], [2.182, 9.774, 2.33], [4.589, 6.428, 1.23], [9.014, 2.851, 0.478], [6.874, 9.601, 1.063], [6.709, 0.824, 7.571], [6.128, 4.978, 10.051], [8.567, 7.671, 10.509], [4.264, 8.863, 7.95], [4.918, 8.896, 2.813], [8.183, 5.502, 0.538], [5.902, 7.921, 5.073], [0.807, 9.314, 4.659], [8.95, 2.314, 4.606], [2.303, 10.732, 7.718], [10.713, 4.103, 7.847], [0.4, 4.167, 5.155], [2.388, 5.925, 5.574], [4.514, 1.705, 8.811], [6.756, 1.977, 10.036], [10.913, 6.614, 9.813], [1.962, 7.148, 0.725], [1.623, 0.645, 5.232], [5.746, 10.417, 9.519], [2.162, 8.476, 9.359], [3.943, 3.588, 4.023], [2.488, 0.63, 10.728], [9.403, 8.71, 6.729], [9.369, 5.578, 2.927], [1.914, 5.852, 8.103], [3.178, 3.446, 6.762], [3.843, 9.288, 0.475], [10.535, 0.3, 3.286], [10.151, 7.617, 1.593], [6.669, 6.444, 2.956], [6.738, 9.117, 7.423], [7.465, 4.464, 4.214], [8.745, 10.546, 8.813], [8.308, 3.833, 6.666]], "Si": [[10.499, 3.231, 0.966], [1.295, 1.479, 10.068], [2.694, 9.158, 7.987], [9.127, 7.125, 6.719], [5.702, 9.015, 8.677], [9.183, 3.624, 8.029], [5.963, 0.981, 9.03], [4.909, 9.02, 4.441], [9.944, 0.615, 8.549], [7.801, 3.249, 5.242]], "Ti": [[1.283, 10.962, 3.517], [6.078, 10.545, 2.384], [6.646, 6.312, 4.81], [9.903, 6.33, 0.329], [5.957, 0.799, 5.851], [2.022, 7.753, 4.908], [4.612, 4.927, 0.194], [8.232, 10.051, 7.126], [3.747, 4.61, 5.516], [7.416, 6.422, 9.601], [9.641, 7.356, 3.487], [3.209, 10.861, 1.188], [3.053, 3.062, 2.542], [3.197, 1.773, 7.6], [8.858, 0.616, 3.975], [7.464, 3.51, 10.723], [7.534, 5.009, 2.344], [0.973, 10.336, 6.279], [0.813, 5.148, 6.855]]}}, "run_times": ["melt and quench on the learned potential PET-MAD-S 1.6 (with VASP's single points, to correct its pressure), 6 runs (97 to 104 atoms): 5,677 to 16,029 s each on 4 vCPUs (AMD EPYC, Intel Xeon).", "r²SCAN+rVV10 relaxation in VASP, 6 runs (97 to 104 atoms): 356 to 1,960 s each on 16 vCPUs (AMD EPYC, Intel Xeon).", "r²SCAN response to a field in VASP, 4 runs (97 to 104 atoms): 1,358 to 3,653 s each on 16 vCPUs (AMD EPYC, Intel Xeon).", "r²SCAN response to a field in VASP (again, by damped steps, as the Born charges had missed their sum rule), 2 runs (97 to 101 atoms): 3,703 to 4,615 s each on 16 vCPUs (AMD EPYC).", "r²SCAN+rVV10 force constants in VASP, 4 runs (97 to 104 atoms): 841 to 1,385 s each on 16 vCPUs (AMD EPYC, Intel Xeon).", "r²SCAN+rVV10 elastic constants in VASP, 6 runs (97 to 104 atoms): 1,296 to 2,736 s each on 16 vCPUs (AMD EPYC).", "HSE06 levels in VASP, 4 runs (97 to 104 atoms): 150 to 346 s each on 16 vCPUs (AMD EPYC, Intel Xeon).", "r²SCAN optical spectrum in VASP, 4 runs (97 to 104 atoms): 835 to 1,041 s each on 16 vCPUs (AMD EPYC)."]}